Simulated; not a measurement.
{"formula": "Na3LiI4", "space_group": "Cmmm", "property": "refractive index and optical absorption", "method": {"name": "r²SCAN with spin–orbit coupling, by independent particles, with the shift that would give HSE06's gap without the coupling, and without excitons, local fields or phonons", "program": "dft", "known_error": "In our tests it missed 15 measured gaps of compounds of Tl, Pb or Bi by 0.4 eV on average, mostly too low, and eight refractive indices were 4% too high."}, "notes": ["Each transition is smeared by 0.1 eV, which limits how well an onset is placed.", "The onsets rest on HSE06's gap, which is too narrow in such halides, and leave out excitons, which lower a real edge and so take back part of that error. In our tests on five, that gap lay from 1.5 eV under the measured edge of absorption to 0.3 above it.", "The remaining notes are on the crystal's structure and ground state.", "The gap of a halide in r²SCAN+rVV10 is typically 25 to 35% too narrow, by our tests.", "With spin–orbit coupling a gap in r²SCAN+rVV10 is usually too narrow, so it needn't be nearer the real one than the gap without."], "caution": "The crystal's structure or ground state is in some doubt; see the notes after the results.", "structure": {"cell": {"a": 8.924, "b": 12.594, "c": 4.444}, "sites": [["Na", "2a", 0, 0, 0], ["Na", "4f", 0.25, 0.25, 0.5], ["Li", "2b", 0.5, 0, 0], ["I", "4h", 0.2612, 0, 0.5], ["I", "4i", 0, 0.2559, 0]], "relaxed_in": "r²SCAN+rVV10", "starting_structure": "a calculated one from the Alexandria database"}, "values": {"refractive_index_at_long_wavelengths": 1.89, "electronic_permittivity": 3.56, "refractive_index_at_589_nm": 1.94, "birefringence_at_long_wavelengths": 0.001, "birefringence_at_589_nm": 0.001, "abbe_number": 24, "onset_of_direct_absorption_at_1_per_μm_eV": 4.55, "onset_above_band_gap_eV": 0.03, "onset_of_direct_absorption_at_10_per_μm_eV": 5.53, "direct_absorption_at_589_nm_per_μm": 0, "efficiency_of_an_ideal_solar_cell_0.5_μm_thick_by_direct_absorption_percent": 0.0}, "ground_state": {"method": "r²SCAN+rVV10", "program": "dft", "energy_above_hull_meV_per_atom": 8, "magnetic_order": "none"}, "notes_on_the_results": {"notes": ["Every transition is moved up by 0.22 eV, which without the coupling would make the least direct gap 4.85 eV, as in HSE06. The coupling narrows r²SCAN's least direct gap by 0.33 eV, to 4.31 eV, which the shift makes 4.52 eV. It narrows r²SCAN's band gap by 0.33 eV, and the same change turns the 4.85 eV in HSE06 into 4.52 eV.", "Up to 12 eV, the mean ε₂, smoothed by 0.1 eV, has peaks of 9.1 at 7.0 eV and 6.8 at 8.4 eV.", "Without the coupling, by the same functional and shift, absorption would reach 1 per μm at 4.86 eV, which is 0.01 eV above its band gap of 4.85 eV; the index at 589 nm would be 1.93; the Abbe number would be 25.0; a film's efficiency would be 0.0%.", "The remaining notes are on the crystal's structure and ground state.", "Learned potentials relaxed some other structures of this formula and put them higher, and DFT didn't calculate them, so one may still be lower."]}, "run_times": {"this_property": ["r²SCAN single point, 2 runs (8 atoms): 8 s (45 k-points) and 15 s (144 k-points) on 4 vCPUs (Intel Xeon).", "r²SCAN single point with band energies, 2 runs (8 atoms, 45 k-points): 9 s (bands at 5 k-points) and 26 s (bands at 63 k-points) on 4 vCPUs (Intel Xeon).", "HSE06 single point with band energies (8 atoms, 45 k-points, bands at 4 k-points): 25 s on 16 vCPUs (Intel Xeon).", "r²SCAN+SOC single point with band energies (8 atoms, 45 k-points, with a search for the band edges over many further k-points): 6 s on 16 vCPUs (Intel Xeon).", "r²SCAN+SOC single point with independent-particle optics (8 atoms, 54 k-points, 3,456-point k-mesh for the optics, 186 bands): 6.2 min on 16 vCPUs (Intel Xeon).", "r²SCAN single point with independent-particle optics (8 atoms, 54 k-points, 3,456-point k-mesh for the optics, 93 bands): 48 s on 16 vCPUs (Intel Xeon).", "r²SCAN single point with independent-particle optics (8 atoms, 80 k-points, 20-point k-mesh for the optics, 93 bands, k·p interpolation between the k-points): 84 s on 4 vCPUs (Intel Xeon).", "Together these used 2.2 vCPU-hours."]}}